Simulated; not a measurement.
{"formula": "LuTaB4", "space_group": "Immm", "property": "electric field gradients and quadrupole couplings", "method": {"name": "r²SCAN", "program": "dft", "known_error": "In our tests on 74 crystals, 83 quadrupole couplings of various elements lay typically 10% from the measured ones, and within 25% four times in five, though small ones can be far off."}, "notes": ["The gradients are for atoms at rest. Vzz is the tensor's principal value of largest size. A coupling is the size of eQVzz/h, for the isotope's tabulated quadrupole moment Q (Stone, IAEA, INDC(NDS)-0833, 2021).", "Spin–orbit coupling is left out, which can move the gradients at and beside Lu and Ta. In our tests it moved some heavy elements' by next to nothing, and Bi's in Bi₂Se₃ by over half."], "caution": "Some of these results are doubtful; see the notes after them.", "structure": {"cell": {"a": 3.134, "b": 5.423, "c": 6.94}, "sites": [["Lu", "2a", 0, 0, 0], ["Ta", "2c", 0.5, 0.5, 0], ["B", "8l", 0, 0.3348, 0.2498]], "relaxed_in": "r²SCAN", "starting_structure": "a calculated one from the Alexandria database"}, "values": {"sites": {"Lu": {"Vzz_1e21_V_per_m2": 9.28, "asymmetry": 0.04, "isotope": "175Lu", "quadrupole_coupling_size_MHz": 783, "highest_NQR_line_MHz": 168}, "Ta": {"Vzz_1e21_V_per_m2": 11.1, "asymmetry": 0.26, "isotope": "181Ta", "quadrupole_coupling_size_MHz": 849, "highest_NQR_line_MHz": 181}, "B": {"Vzz_1e21_V_per_m2": -0.34, "asymmetry": 0.97, "Vzz_axis": "at 31° to its shortest bond (to B)", "isotope": "11B", "quadrupole_coupling_size_MHz": 0.33, "highest_NQR_line_MHz": 0.189}}}, "ground_state": {"method": "r²SCAN", "program": "dft", "energy_above_hull_meV_per_atom": 23, "magnetic_order": "none"}, "notes_on_the_results": {"notes": ["By Löwdin's projections, B's p orbital along the axis of Vzz holds 0.87 electrons, and the two across it 0.85 each on average. These counts move charge from anions to cations, so they compare only between sites with like neighbours, and to about 0.03 electron. In our tests an imbalance of under 0.2 electron followed the gradient poorly.", "At Lu and Ta, a coarser mesh of k-points may change the gradient by up to a quarter, or by 0.04 × 10²¹ V/m² where it is small.", "Where the asymmetry is near 1, Vzz's sign and axis say little.", "The remaining notes are on the crystal's structure and ground state.", "The crystal lies 23 meV per atom above another structure of this formula, one from our own calculations in space group P6/mmm."]}, "run_times": {"this_property": ["r²SCAN single point with electric field gradients (6 atoms, 6,912 k-points): 15 s on 16 vCPUs (Intel Xeon).", "r²SCAN single point with electric field gradients (6 atoms, 3,200 k-points): 31 s on 4 vCPUs (Intel Xeon).", "r²SCAN single point (6 atoms, 1,536 k-points): 26 s on 4 vCPUs (Intel Xeon).", "Together these used 7.8 vCPU-minutes."]}}